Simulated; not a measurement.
{"formula": "V2NiP3", "space_group": "C2/m", "property": "plasma frequency and Fermi velocity", "method": {"name": "r²SCAN", "program": "The DFT code and BoltzTraP2 26.3.1", "known_error": "In our tests on 28 metals, its plasma frequencies missed the measured ones by 13% in the median and were mostly too high, most of all in the magnets Fe and FeSn, at 1.7 and 2.6 times the measured."}, "notes": ["BoltzTraP2 interpolated the bands from 2731 irreducible k-points. The sums over the Fermi surface are at 300 K, without spin–orbit coupling, averaged over magnetic domains. The plasma frequency is Drude's, unscreened. All electrons are taken to have one mean free path λ, which isn't calculated. Correlations that make electrons heavier are left out.", "These are the figures of the magnetic order that is given, and can change much with that order."], "caution": "The crystal's structure or ground state is in some doubt; see the notes after the results.", "structure": {"cell": {"a": 12.294, "b": 3.271, "c": 8.173, "beta": 103.16}, "sites": [["V", "4i", 0.173, 0, 0.8657], ["V", "4i", 0.3204, 0, 0.6328], ["Ni", "2a", 0, 0, 0], ["Ni", "2d", 0, 0.5, 0.5], ["P", "4i", 0.027, 0, 0.3025], ["P", "4i", 0.3185, 0, 0.3461], ["P", "4i", 0.3693, 0, 0.9395]], "relaxed_in": "r²SCAN", "starting_structure": "a calculated one, made by putting other elements into a structure from the Materials Project or the Crystallography Open Database and relaxing it with the learned potential PET-OMat"}, "values": {"plasma_frequency_eV": 2.0, "rms_fermi_velocity_1e5_m_per_s": 2.17, "resistivity_times_mean_free_path_1e-16_ohm_m2": 29.1, "lowest_plasma_frequency_eV": 1.73, "highest_plasma_frequency_eV": 2.33, "resistivity_times_mean_free_path_along_best_axis_1e-16_ohm_m2": 22.1, "resistivity_times_mean_free_path_along_worst_axis_1e-16_ohm_m2": 38.0}, "ground_state": {"method": "r²SCAN", "program": "dft", "energy_above_hull_meV_per_atom": 45, "magnetic_order": "antiferromagnetic"}, "notes_on_the_results": {"notes": ["The plasma frequency is 2.33 eV at 4° from [10−1], 1.89 at 26° from the normal to the ab plane and 1.73 along b, with a root mean square of 2.00. On their own k-mesh, these sums have 0.43 states per eV and atom at the Fermi level.", "The resistivity times λ is 22.1 × 10⁻¹⁶ Ω m² at 8° from [10−1], 31.7 at 21° from the normal to the ab plane and 38.0 along b, with a harmonic mean of 29.1.", "The remaining notes are on the crystal's structure and ground state.", "Only some starts reach its moments, and DFT often gives such a metal moments that the real one lacks, so this one's may not be real.", "In its magnetic order, a distortion shifts atoms by up to 0.01 Å, which is averaged out in the structure that is given."]}, "run_times": {"this_property": ["r²SCAN single point with band energies, 15 runs (24 atoms, 320 k-points, spin-polarised): from 2.1 min (bands at 136 k-points) to 3.4 min (bands at 390 k-points) on 16 vCPUs (AMD EPYC), summing to 44 min.", "BoltzTraP2, band interpolation and Boltzmann transport, 4 runs (24 atoms, 20 bands): from 4 s (136 irreducible k-points) to 37 s (2,731 irreducible k-points) on 4 vCPUs (AMD EPYC), summing to 53 s.", "Together these used 12 vCPU-hours."]}}